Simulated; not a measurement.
{"formula": "ThB2O5", "space_group": "C2/c", "property": "Seebeck coefficient against doping and temperature", "of": {"carriers": "electrons"}, "method": {"name": "Boltzmann equation at a constant relaxation time, on HSE06's bands with spin–orbit coupling, as our own script fitted them to its levels and r²SCAN's", "program": "The DFT code and BoltzTraP2 26.3.1", "known_error": "In our only tests with gaps over 1 eV in r²SCAN, on three oxides and TiCoSb, whose gaps reach 2.2 eV, it fell short of all 14 measured coefficients, typically by a third. Our checks add no k-points between the lines that a note describes, so a value can occasionally be off by several times what they show, above all where many bands cross near an edge, as in a supercell."}, "notes": ["Each mass is that of one parabolic band with as many electrons and the same conductivity or Seebeck coefficient.", "The values without an axis are for grains of all orientations side by side. In so low a symmetry the axes are the conductivity's principal ones, which are found anew at each doping and temperature.", "While one sign of carrier conducts, the coefficient depends on how the relaxation time changes with energy, and not on its length. The second set of values has scattering in proportion to the density of states, which in doped crystals missed measurements by more, nearly always falling short, and sometimes had the wrong sign.", "The highest power factor is sought among the dopings of 10¹⁷ to 10²¹ per cm³ that give the coefficient the carriers' own sign, and leave the Fermi level within 0.5 eV of the gap.", "Doping only moves the Fermi level in the static crystal's bands, which is crude at 10²¹ per cm³. Phonon drag and polarons are left out, and whether the crystal can be so doped or so heated isn't calculated.", "The remaining notes are on the crystal's structure and ground state.", "The gap in r²SCAN is typically 20 to 30% too narrow, by our tests."], "values": {"net_doping_per_cm3": [1e+18, 1e+19, 1e+20, 1e+21], "seebeck_coefficient_microvolt_per_K": {"300 K": [-396, -207, -69, -19], "600 K": [-565, -369, -192, -75], "900 K": [-688, -490, -298, -133]}, "seebeck_coefficient_with_scattering_by_density_of_states_microvolt_per_K": {"300 K": [-339, -151, -10, 95], "600 K": [-497, -301, -120, 24], "900 K": [-615, -417, -222, -43]}, "seebeck_coefficient_by_axis_microvolt_per_K": {"best conducting": {"300 K": [-397, -208, -71, -28], "600 K": [-568, -372, -196, -82], "900 K": [-693, -495, -302, -139]}, "second": {"300 K": [-393, -204, -70, -14], "600 K": [-561, -365, -191, -71], "900 K": [-686, -488, -295, -129]}, "third": {"300 K": [-397, -208, -66, -13], "600 K": [-564, -369, -188, -71], "900 K": [-685, -487, -294, -131]}}, "conductivity_over_relaxation_time_1e18_per_ohm_m_s": {"300 K": [0.05, 0.48, 2.9, 5.2], "600 K": [0.014, 0.14, 1.1, 3.7], "900 K": [0.0043, 0.042, 0.39, 2.3]}, "conductivity_over_relaxation_time_by_axis_1e18_per_ohm_m_s": {"best conducting": {"300 K": [0.056, 0.53, 3.3, 6.1], "600 K": [0.016, 0.16, 1.2, 4.4], "900 K": [0.0049, 0.049, 0.45, 2.8]}, "second": {"300 K": [0.048, 0.46, 2.8, 4.9], "600 K": [0.013, 0.13, 0.98, 3.4], "900 K": [0.004, 0.039, 0.36, 2.1]}, "third": {"300 K": [0.047, 0.44, 2.7, 4.5], "600 K": [0.013, 0.13, 0.98, 3.3], "900 K": [0.0039, 0.039, 0.36, 2.1]}}, "fermi_level_above_the_conduction_band_bottom_eV": {"300 K": [-0.05, 0.01, 0.12, 0.21], "600 K": [-0.22, -0.11, 0.02, 0.15], "900 K": [-0.46, -0.29, -0.11, 0.08]}, "conductivity_mass_in_electron_masses": {"300 K": [0.56, 0.59, 0.96, 5.4], "600 K": [2.0, 2.1, 2.7, 7.6], "900 K": [6.6, 6.7, 7.2, 12]}, "seebeck_mass_in_electron_masses": {"300 K": [0.47, 0.47, 0.51, 0.64], "600 K": [0.87, 0.88, 0.97, 1.3], "900 K": [1.5, 1.5, 1.5, 1.7]}, "highest_power_factor_over_relaxation_time_1e10_W_per_m_K2_s": {"300 K": 2.2, "600 K": 3.9, "900 K": 4.7}, "doping_at_that_power_factor_per_cm3": {"300 K": 2e+19, "600 K": 1e+20, "900 K": 4e+20}, "seebeck_coefficient_at_that_power_factor_microvolt_per_K": {"300 K": -154, "600 K": -177, "900 K": -185}, "gap_of_these_bands_eV": 6.85}, "structure": {"cell": {"a": 11.586, "b": 6.956, "c": 10.301, "beta": 101.52}, "sites": [["Th", "8f", 0.1818, 0.2009, 0.3066], ["B", "8f", 0.0254, 0.2542, 0.5], ["B", "8f", 0.1341, 0.3031, 0.8581], ["O", "8f", 0.024, 0.1949, 0.1253], ["O", "8f", 0.0361, 0.325, 0.9108], ["O", "8f", 0.1459, 0.2529, 0.5309], ["O", "8f", 0.1827, 0.4615, 0.8108], ["O", "8f", 0.1858, 0.1316, 0.8405]], "relaxed_in": "r²SCAN", "starting_structure": "a calculated one from the Materials Project"}, "ground_state": {"method": "r²SCAN", "program": "dft", "energy_above_hull_meV_per_atom": 8, "magnetic_order": "none"}, "notes_on_the_results": {"notes": ["The bands are r²SCAN's, corrected by a fit to HSE06's own levels at 48 k-points. Near the edges the fit misses a point that is left out of it by about 14 meV, on average.", "The bands have a gap of 6.85 eV, against a gap of 5.42 eV in r²SCAN with spin–orbit coupling. HSE06 places f bands only roughly, so these results would be unreliable if the narrow f bands of Th lay near a band edge, which this calculation doesn't tell.", "Within 0.3 eV of their bottom, the conduction bands have minima at Γ (one valley), at the zone-boundary point k = (0.5, 0.5, 0) (2 valleys, 0.24 eV higher), at Γ (one valley, 0.27 eV higher) and at the zone-boundary point k = (1, 0, 0) (one valley, 0.27 eV higher). Here k is in the reciprocal axes of the conventional cell. Valleys with a barrier of under 15 meV between them count as one. Where two bands cross, the interpolation can make the crossing look like a valley.", "The sums count the calculated bands' states within 1.2 eV of the band edges, with BoltzTraP2's limit on the Fermi function's argument (fd._FD_XMAX) set to 60. For the second set, our script finds the mean squared velocity at each energy in bins of 0.005 meV, on up to eight randomly shifted k-meshes.", "BoltzTraP2 interpolated the bands from 500 k-points that symmetry leaves distinct, and misses further points near the edges by about 1 meV. The crystal's lattice planes lie up to 10.1 Å apart, so each k-point near a band edge was put on a line of 12 across the zone, at right angles to those planes. As a check, the sums were repeated with lines of half as many, and with a Fourier series that is smoother from one line to the next, each time with other random shifts. That changes the given tables of Seebeck coefficients and conductivities by 1% or less, with a coefficient's size taken as at least 86 μV/K and at most 500."]}, "run_times": {"this_property": ["r²SCAN+SOC single point with band energies, 7 runs (32 atoms, 30 k-points): from 11 s (bands at 6 k-points) to 2.1 min (bands at 59 k-points) on 16 vCPUs, summing to 6.0 min.", "Gaussian-process model of a hybrid's correction to the bands, 4 runs: 2 to 4 s each on 4 vCPUs, summing to 10 s.", "HSE06+SOC single point with band energies, 7 runs (32 atoms, 15 k-points, bands at 6 k-points, light settings): 75 s to 4.2 min each on 32 vCPUs, summing to 20 min.", "r²SCAN+SOC single point with band energies, 5 runs (32 atoms, 30 k-points): from 60 s (bands at 66 k-points) to 5.0 min (bands at 65 k-points) on 16 vCPUs (Intel Xeon), summing to 12 min.", "BoltzTraP2, band interpolation and Boltzmann transport, 3 runs (32 atoms, 34 bands): from 25 s to 43 s (both of those: 500 irreducible k-points) on 4 vCPUs (AMD EPYC), summing to 1.7 min.", "BoltzTraP2, band interpolation and search for valleys (32 atoms, 34 bands, 178 irreducible k-points): 2 s on 4 vCPUs (AMD EPYC).", "Together these used 16 vCPU-hours."]}}